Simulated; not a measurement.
{"formula": "Sr2Ga2Ge", "space_group": "C2/m", "property": "optical response and colour of a metal", "method": {"name": "r²SCAN", "program": "dft", "known_error": "In our tests on 21 metals, its reflectance near 633 nm missed the measured one by 4 percentage points in the median, but by 19 to 28 in copper, TiN and AuAl₂, and in an earlier test by 38 in VN."}, "notes": ["The spectrum is that of independent particles, without local fields or spin–orbit coupling. The free electrons' damping isn't calculated, but taken as 0.1 eV. The transitions between bands are smeared by 0.1 eV, and their lifetimes, which would smooth peaks and dips, are left out.", "A reflectance is a flat surface's at normal incidence, and the colour is that of its mirror reflection in daylight. They and ε are means over polarisations. The film is free-standing and has that mean ε, and the sunlight is AM1.5G. The sphere is far smaller than the wavelength, and a value for a range is a mean over photon energy.", "The lowest plasmon is taken as the first energy at which ε₁ rises through zero with an ε₂ under 2, or under 5 if that zero is sharp. The strongest peak of energy loss can lie far higher. Over 8 eV ε₁ often grazes zero, so the plasmon can be many eV wide, and another zero could have counted. Its energy hasn't been tested against measurement."], "structure": {"cell": {"a": 12.101, "b": 4.245, "c": 11.467, "beta": 113.13}, "sites": [["Sr", "4i", 0.1028, 0, 0.3972], ["Sr", "4i", 0.2879, 0, 0.8557], ["Ga", "4i", 0.0271, 0, 0.9099], ["Ga", "4i", 0.3825, 0, 0.384], ["Ge", "4i", 0.4317, 0, 0.1836]], "relaxed_in": "r²SCAN", "starting_structure": "a calculated one from the Alexandria database"}, "values": {"unscreened_plasma_energy_of_free_electrons_eV": 2.67, "least_unscreened_plasma_energy_over_polarisations_eV": 1.18, "polarisation_of_plasmon_and_onset": "in the direction in which the crystal conducts best", "lowest_plasmon_eV": 12.19, "interband_onset_eV": null, "reflectance_percent": {"450 nm": 44, "550 nm": 47, "633 nm": 48, "650 nm": 48}, "permittivity_at_633_nm": {"ε1": 3.1, "ε2": 17}, "interband_ε2": {"0.5 eV": 20, "0.75 eV": 23, "1 eV": 14, "1.25 eV": 17, "1.5 eV": 16, "2 eV": 16, "3 eV": 12, "5 eV": 5.8}, "colour_CIELAB": {"L*": 74, "a*": -2, "b*": 3, "C*": 3}, "sunlight_absorbed_by_an_opaque_piece_percent": 52, "daylight_through_a_10_nm_film_percent": 28, "width_of_hyperbolic_range_eV": 0.24, "absorption_of_a_small_sphere_in_water_um2_per_um3": {"400 to 700 nm": 17, "700 to 1350 nm": 6.3}, "mean_interband_ε2_from_800_to_2500_nm": 19}, "ground_state": {"method": "r²SCAN", "program": "dft", "energy_above_hull_meV_per_atom": 83, "magnetic_order": "none"}, "notes_on_the_results": {"notes": ["The free electrons' plasma energy is 2.67 eV (4.0 along b, 2.0 at 11° from a and 1.2 at 34° from c). The plasmon is given for light polarised in the direction in which the crystal conducts best. That polarisation's ε₁ first rises through zero at 1.07 eV, but with an ε₂ of 8.1 that is too damped to count as a plasmon. The lowest zero that is sharp, or has little loss, is the plasmon at 12.19 eV.", "Up to 8 eV, the mean ε₂ of the transitions between bands has local peaks of 26 at 0.6 eV and 19 at 1.8 eV. For light polarised in the direction in which the crystal conducts best, the ε₂ of the transitions between bands is already over 1 at 0.3 eV, the lowest energy that is looked at, so no onset is given. A clear window, in which it stays under 1 just above the plasmon, is looked for only where the plasmon lies under 5 eV.", "At 633 nm, by axis, ε is 1.9 + 20i along b, 2.1 + 20i at 5° from c and 5.5 + 12i nearly perpendicular to the bc plane. Depending on the polarisation, the reflectance runs from 38 to 52%, a contrast of 14 points.", "The absorption of a small sphere of it in water has no strong, clear peak between 0.5 and 5 eV, but rises to 83 μm² per μm³ by 5 eV. The sphere's plasmon needs ε₁ near −3.5 and a small ε₂.", "From 0.3 eV, the lowest energy that is looked at, to 0.54 eV the crystal is hyperbolic: ε₁ is negative for one polarisation and positive for another, and in both larger in size than ε₂. The loss matters least at 0.40 eV, where ε is −76 + 33i along b and 37 + 21i nearly perpendicular to the ab plane. Its upper end is set by the positive ε₁, and just beyond it ε is 38 + 38i nearly perpendicular to the ab plane."]}, "run_times": {"this_property": ["r²SCAN single point with independent-particle optics (10 atoms, 240 k-points, 120-point k-mesh for the optics, 156 bands, k·p interpolation between the k-points): 36 s on 16 vCPUs (AMD EPYC)."]}}